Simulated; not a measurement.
{"formula": "CaPdIn4", "space_group": "Cmcm", "property": "electric field gradients and quadrupole couplings", "method": {"name": "r²SCAN", "program": "dft", "known_error": "In our tests on 74 crystals, 83 quadrupole couplings of various elements lay typically 10% from the measured ones, and within 25% four times in five, though small ones can be far off."}, "notes": ["The gradients are for atoms at rest. Vzz is the tensor's principal value of largest size. A coupling is the size of eQVzz/h, for the isotope's tabulated quadrupole moment Q (Stone, IAEA, INDC(NDS)-0833, 2021). A site's number counts its element's sites in the structure's order.", "Spin–orbit coupling is left out, which can move the gradients at and beside In. In our tests it moved some heavy elements' by next to nothing, and Bi's in Bi₂Se₃ by over half."], "caution": "Some of these results are doubtful; see the notes after them.", "values": {"sites": {"Ca": {"Vzz_1e21_V_per_m2": 2.02, "asymmetry": 0.17, "isotope": "43Ca", "quadrupole_coupling_size_MHz": 1.99, "highest_NQR_line_MHz": 0.425}, "Pd": {"Vzz_1e21_V_per_m2": null}, "In1": {"Vzz_1e21_V_per_m2": -8.2, "asymmetry": 0.83, "Vzz_axis": "along b (towards a neighbouring In)", "isotope": "115In", "quadrupole_coupling_size_MHz": 153, "highest_NQR_line_MHz": 24.0}, "In2": {"Vzz_1e21_V_per_m2": -14.2, "asymmetry": 0.31, "Vzz_axis": "along b (towards a neighbouring Pd)", "isotope": "115In", "quadrupole_coupling_size_MHz": 265, "highest_NQR_line_MHz": 43.9}, "In3": {"Vzz_1e21_V_per_m2": -7.57, "asymmetry": 0.83, "Vzz_axis": "towards a neighbouring In", "isotope": "115In", "quadrupole_coupling_size_MHz": 141, "highest_NQR_line_MHz": 22.2}}}, "structure": {"cell": {"a": 4.475, "b": 16.714, "c": 7.578}, "sites": [["Ca", "4c", 0, 0.3725, 0.25], ["Pd", "4c", 0, 0.7267, 0.25], ["In", "4a", 0, 0, 0], ["In", "4c", 0, 0.5656, 0.25], ["In", "8f", 0, 0.1828, 0.0494]], "relaxed_in": "r²SCAN", "starting_structure": "a calculated one from the Materials Project"}, "ground_state": {"method": "r²SCAN", "program": "dft", "energy_above_hull_meV_per_atom": 11, "magnetic_order": "none"}, "notes_on_the_results": {"notes": ["In 10²¹ V/m², Vzz comes out as +1.4 (asymmetry 0.79) at Pd. That isn't given as a value, since it's what is left of large parts that cancel, on which our codes have disagreed.", "By Löwdin's projections, In1's p orbital along the axis of Vzz holds 0.75 electrons, and the two across it 0.64 each on average; In2's p orbital along the axis of Vzz holds 0.79 electrons, and the two across it 0.60 each on average; In3's p orbital along the axis of Vzz holds 0.79 electrons, and the two across it 0.69 each on average. These counts move charge from anions to cations, so they compare only between sites with like neighbours, and to about 0.03 electron. So small an imbalance says little about the gradient.", "At Ca, a coarser mesh of k-points may change the gradient by up to a quarter, or by 0.04 × 10²¹ V/m² where it is small.", "Where the asymmetry is near 1, Vzz's sign and axis say little."]}, "run_times": {"this_property": ["r²SCAN single point with electric field gradients, 2 runs (12 atoms): 11 s (360 k-points) and 14 s (756 k-points) on 16 vCPUs (AMD EPYC).", "r²SCAN single point (12 atoms, 360 k-points): 23 s on 16 vCPUs (AMD EPYC).", "Together these used 13 vCPU-minutes."]}}